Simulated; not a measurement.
{"material": "amorphous Al₂Mg₂O₅ on 4H-SiC", "family": "amorphous insulators on GaN and silicon carbide", "design": {"channel": "4H-SiC", "host": "Al", "guest": "Mg", "share": 0.5, "nitrogen": 0}, "what": "one periodic stack of amorphous Al₂Mg₂O₅ and 4H-SiC(0001), with two interfaces", "formula": "Al26Mg26C120H24O77Si120", "method": "Quenched from the melt with the learned potential PET-MAD, and partly relaxed in r²SCAN with the channel's inner planes held. The barriers use this stack's line-up, HSE06 edges for the channel, and dielectric-dependent PBE0 edges for the vibrating glass. The channel is two mirrored halves, whose backs are capped with hydrogen and face each other across a gap.", "check_against_measurements": {"summary": "Barriers for holes were compared with 18 photoemission values from three groups, mostly of simple oxides on GaN. A change of insulator within one group's values was 0.63 eV off, against 1.03 eV for predicting no change, but among the metal oxides alone it was hardly better than predicting no change. Barriers for electrons failed the same check (1.6 eV off, no better than no change), and oxynitrides, the interface's own dipole and the other properties are unchecked.", "properties": {"barrier for holes": {"bar": "missed, with an error in a change of 0.63 eV, where 0.5 was allowed and predicting no change gives 1.03", "least_change_taken_as_resolved": "0.65 eV"}}, "failed": {"barrier for electrons": "an error in a change of 1.63 eV, against a bar of 0.50 and 1.60 for predicting no change"}}, "known_limit": "Against 12 measured cases on GaN and SiC, ten of this method's conduction edges were within about 0.8 eV, as often high as low. MgO's was about 3 eV too low, and that of an oxide of Al and Ti 1.5 eV too high. So a change in the barrier for electrons between insulators was no better than predicting none.", "caveats": ["By our own rule, a cell is partly crystallised if its cations' strongest Bragg peak is over half a perfect crystal's. Glassy ones have 0.15 to 0.4 of it, and some lie between.", "The hybrid's gaps of these glasses can miss those of real films by about 2 eV either way. Silica's is 9.9 eV against a measured 8.9 (Afanas'ev and Stesmans, 2000), and MgO's barriers on GaN are 2.3 eV for holes and 0.1 for electrons, against a measured 1.2 and 2.8 (Supardan and colleagues, 2019)."], "against_photoemission": "This very pair wasn't compared. In the check's Al₂O₃ on 4H-SiC, the insulator's conduction edge over the channel's valence edge is 0.82 eV below one group's measured value, and the barrier for holes is 0.71 eV above one group's measured value. In the check's Al₂Hf₂O₇ on 4H-SiC, the insulator's conduction edge over the channel's valence edge is 0.24 eV below one group's measured value, and the barrier for holes is 1.01 eV above one group's measured value. This design may miss by another amount.", "quench_ps": 13.8, "partly_crystallised": false, "strongest_bragg_peak_of_the_cations": 0.412, "barriers_ev": {"electrons": 0.71, "holes": 2.746}, "r2scan_gap_at_one_k_point_ev": 2.38, "largest_force_left_ev_angstrom": 0.117, "structure_from_learned_potential": {"lattice_angstrom": [[9.228, 5.328, 0.0], [-9.228, 5.328, 0.0], [0.0, 0.0, 44.635]], "sites_fractional": [["Si", 0.0018, 0.498, 0.6109], ["Si", 0.1601, 0.8289, 0.6142], ["Si", 0.996, 0.0016, 0.6141], ["Si", 0.1642, 0.3334, 0.6125], ["Si", 0.3304, 0.6675, 0.6139], ["Si", 0.3282, 0.166, 0.6147], ["Si", 0.4951, 0.4947, 0.6142], ["Si", 0.6653, 0.8296, 0.6139], ["Si", 0.4932, 0.995, 0.6142], ["Si", 0.663, 0.3271, 0.6139], ["Si", 0.8334, 0.6644, 0.6133], ["Si", 0.8317, 0.1655, 0.6131], ["C", 0.1665, 0.6668, 0.5987], ["C", 0.328, 0.9983, 0.6007], ["C", 0.1639, 0.1667, 0.5999], ["C", 0.3319, 0.5009, 0.6003], ["C", 0.4977, 0.8311, 0.6004], ["C", 0.498, 0.3305, 0.6003], ["C", 0.664, 0.661, 0.6002], ["C", 0.8298, 0.9988, 0.5996], ["C", 0.6629, 0.162, 0.6004], ["C", 0.8313, 0.4958, 0.6], ["C", 0.9968, 0.8341, 0.6001], ["C", 0.998, 0.3304, 0.5986], ["Si", 0.1673, 0.6672, 0.5569], ["Si", 0.3321, 0.9998, 0.558], ["Si", 0.1662, 0.1664, 0.5575], ["Si", 0.3334, 0.5006, 0.5575], ["Si", 0.4994, 0.8329, 0.5577], ["Si", 0.4998, 0.3329, 0.5577], ["Si", 0.6661, 0.6654, 0.5577], ["Si", 0.8326, 0.9998, 0.5574], ["Si", 0.6658, 0.1656, 0.5576], ["Si", 0.8325, 0.4992, 0.5573], ["Si", 0.9995, 0.8338, 0.5576], ["Si", 0.9997, 0.3325, 0.5567], ["C", 0.1667, 0.5, 0.5436], ["C", 0.3333, 0.8333, 0.5436], ["C", 0.1667, 1.0, 0.5436], ["C", 0.3333, 0.3333, 0.5436], ["C", 0.5, 0.6667, 0.5436], ["C", 0.5, 0.1667, 0.5436], ["C", 0.6667, 0.5, 0.5436], ["C", 0.8333, 0.8333, 0.5436], ["C", 0.6667, 1.0, 0.5436], ["C", 0.8333, 0.3333, 0.5436], ["C", 0.0, 0.6667, 0.5436], ["C", 0.0, 0.1667, 0.5436], ["Si", 0.1667, 0.5, 0.5011], ["Si", 0.3333, 0.8333, 0.5011], ["Si", 0.1667, 1.0, 0.5011], ["Si", 0.3333, 0.3333, 0.5011], ["Si", 0.5, 0.6667, 0.5011], ["Si", 0.5, 0.1667, 0.5011], ["Si", 0.6667, 0.5, 0.5011], ["Si", 0.8333, 0.8333, 0.5011], ["Si", 0.6667, 1.0, 0.5011], ["Si", 0.8333, 0.3333, 0.5011], ["Si", 0.0, 0.6667, 0.5011], ["Si", 0.0, 0.1667, 0.5011], ["C", 0.1667, 0.6667, 0.487], ["C", 0.3333, 0.0, 0.487], ["C", 0.1667, 0.1667, 0.487], ["C", 0.3333, 0.5, 0.487], ["C", 0.5, 0.8333, 0.487], ["C", 0.5, 0.3333, 0.487], ["C", 0.6667, 0.6667, 0.487], ["C", 0.8333, 0.0, 0.487], ["C", 0.6667, 0.1667, 0.487], ["C", 0.8333, 0.5, 0.487], ["C", 0.0, 0.8333, 0.487], ["C", 0.0, 0.3333, 0.487], ["Si", 0.1667, 0.6667, 0.4447], ["Si", 0.3333, 0.0, 0.4447], ["Si", 0.1667, 0.1667, 0.4447], ["Si", 0.3333, 0.5, 0.4447], ["Si", 0.5, 0.8333, 0.4447], ["Si", 0.5, 0.3333, 0.4447], ["Si", 0.6667, 0.6667, 0.4447], ["Si", 0.8333, 0.0, 0.4447], ["Si", 0.6667, 0.1667, 0.4447], ["Si", 0.8333, 0.5, 0.4447], ["Si", 0.0, 0.8333, 0.4447], ["Si", 0.0, 0.3333, 0.4447], ["C", 1.0, 0.5, 0.4308], ["C", 0.1667, 0.8333, 0.4308], ["C", 0.0, 0.0, 0.4308], ["C", 0.1667, 0.3333, 0.4308], ["C", 0.3333, 0.6667, 0.4308], ["C", 0.3333, 0.1667, 0.4308], ["C", 0.5, 0.5, 0.4308], ["C", 0.6667, 0.8333, 0.4308], ["C", 0.5, 1.0, 0.4308], ["C", 0.6667, 0.3333, 0.4308], ["C", 0.8333, 0.6667, 0.4308], ["C", 0.8333, 0.1667, 0.4308], ["Si", 1.0, 0.5, 0.3883], ["Si", 0.1667, 0.8333, 0.3883], ["Si", 0.0, 0.0, 0.3883], ["Si", 0.1667, 0.3333, 0.3883], ["Si", 0.3333, 0.6667, 0.3883], ["Si", 0.3333, 0.1667, 0.3883], ["Si", 0.5, 0.5, 0.3883], ["Si", 0.6667, 0.8333, 0.3883], ["Si", 0.5, 1.0, 0.3883], ["Si", 0.6667, 0.3333, 0.3883], ["Si", 0.8333, 0.6667, 0.3883], ["Si", 0.8333, 0.1667, 0.3883], ["C", 0.1667, 0.6667, 0.3742], ["C", 0.3333, 0.0, 0.3742], ["C", 0.1667, 0.1667, 0.3742], ["C", 0.3333, 0.5, 0.3742], ["C", 0.5, 0.8333, 0.3742], ["C", 0.5, 0.3333, 0.3742], ["C", 0.6667, 0.6667, 0.3742], ["C", 0.8333, 0.0, 0.3742], ["C", 0.6667, 0.1667, 0.3742], ["C", 0.8333, 0.5, 0.3742], ["C", 0.0, 0.8333, 0.3742], ["C", 0.0, 0.3333, 0.3742], ["H", 0.1667, 0.6667, 0.3502], ["H", 0.3333, 0.0, 0.3502], ["H", 0.1667, 0.1667, 0.3502], ["H", 0.3333, 0.5, 0.3502], ["H", 0.5, 0.8333, 0.3502], ["H", 0.5, 0.3333, 0.3502], ["H", 0.6667, 0.6667, 0.3502], ["H", 0.8333, 0.0, 0.3502], ["H", 0.6667, 0.1667, 0.3502], ["H", 0.8333, 0.5, 0.3502], ["H", 0.0, 0.8333, 0.3502], ["H", 0.0, 0.3333, 0.3502], ["Si", 0.0033, 0.5093, 0.9979], ["Si", 0.171, 0.8437, 0.0003], ["Si", 0.0059, 0.0075, 0.0004], ["Si", 0.1706, 0.3407, 0.0008], ["Si", 0.3376, 0.6756, 0.9994], ["Si", 0.3385, 0.1733, 0.0004], ["Si", 0.5015, 0.5058, 1.0], ["Si", 0.6698, 0.8376, 0.999], ["Si", 0.5029, 0.0079, 0.0005], ["Si", 0.6721, 0.3445, 0.9978], ["Si", 0.8373, 0.6792, 0.0001], ["Si", 0.8393, 0.173, 0.9979], ["C", 0.1702, 0.6746, 0.0131], ["C", 0.3363, 0.0061, 0.0149], ["C", 0.1708, 0.1733, 0.0143], ["C", 0.3356, 0.5076, 0.0141], ["C", 0.5048, 0.8402, 0.0136], ["C", 0.5041, 0.3397, 0.0138], ["C", 0.6689, 0.6723, 0.0139], ["C", 0.8365, 0.0047, 0.0131], ["C", 0.6725, 0.1752, 0.0122], ["C", 0.8374, 0.5097, 0.013], ["C", 0.0043, 0.8411, 0.0142], ["C", 0.0025, 0.3407, 0.0132], ["Si", 0.1671, 0.6678, 0.056], ["Si", 0.3337, 0.0008, 0.0568], ["Si", 0.1673, 0.1677, 0.0566], ["Si", 0.3335, 0.5013, 0.0564], ["Si", 0.5009, 0.8343, 0.0562], ["Si", 0.501, 0.3344, 0.0562], ["Si", 0.667, 0.6674, 0.0563], ["Si", 0.8336, 0.0008, 0.056], ["Si", 0.6681, 0.1686, 0.0556], ["Si", 0.8338, 0.5015, 0.0558], ["Si", 0.0007, 0.8344, 0.0567], ["Si", 1.0, 0.3347, 0.0559], ["C", 0.1667, 0.5, 0.0704], ["C", 0.3333, 0.8333, 0.0704], ["C", 0.1667, 1.0, 0.0704], ["C", 0.3333, 0.3333, 0.0704], ["C", 0.5, 0.6667, 0.0704], ["C", 0.5, 0.1667, 0.0704], ["C", 0.6667, 0.5, 0.0704], ["C", 0.8333, 0.8333, 0.0704], ["C", 0.6667, 1.0, 0.0704], ["C", 0.8333, 0.3333, 0.0704], ["C", 0.0, 0.6667, 0.0704], ["C", 0.0, 0.1667, 0.0704], ["Si", 0.1667, 0.5, 0.1128], ["Si", 0.3333, 0.8333, 0.1128], ["Si", 0.1667, 1.0, 0.1128], ["Si", 0.3333, 0.3333, 0.1128], ["Si", 0.5, 0.6667, 0.1128], ["Si", 0.5, 0.1667, 0.1128], ["Si", 0.6667, 0.5, 0.1128], ["Si", 0.8333, 0.8333, 0.1128], ["Si", 0.6667, 1.0, 0.1128], ["Si", 0.8333, 0.3333, 0.1128], ["Si", 0.0, 0.6667, 0.1128], ["Si", 0.0, 0.1667, 0.1128], ["C", 0.1667, 0.6667, 0.127], ["C", 0.3333, 0.0, 0.127], ["C", 0.1667, 0.1667, 0.127], ["C", 0.3333, 0.5, 0.127], ["C", 0.5, 0.8333, 0.127], ["C", 0.5, 0.3333, 0.127], ["C", 0.6667, 0.6667, 0.127], ["C", 0.8333, 0.0, 0.127], ["C", 0.6667, 0.1667, 0.127], ["C", 0.8333, 0.5, 0.127], ["C", 0.0, 0.8333, 0.127], ["C", 0.0, 0.3333, 0.127], ["Si", 0.1667, 0.6667, 0.1692], ["Si", 0.3333, 0.0, 0.1692], ["Si", 0.1667, 0.1667, 0.1692], ["Si", 0.3333, 0.5, 0.1692], ["Si", 0.5, 0.8333, 0.1692], ["Si", 0.5, 0.3333, 0.1692], ["Si", 0.6667, 0.6667, 0.1692], ["Si", 0.8333, 0.0, 0.1692], ["Si", 0.6667, 0.1667, 0.1692], ["Si", 0.8333, 0.5, 0.1692], ["Si", 0.0, 0.8333, 0.1692], ["Si", 0.0, 0.3333, 0.1692], ["C", 1.0, 0.5, 0.1832], ["C", 0.1667, 0.8333, 0.1832], ["C", 0.0, 0.0, 0.1832], ["C", 0.1667, 0.3333, 0.1832], ["C", 0.3333, 0.6667, 0.1832], ["C", 0.3333, 0.1667, 0.1832], ["C", 0.5, 0.5, 0.1832], ["C", 0.6667, 0.8333, 0.1832], ["C", 0.5, 1.0, 0.1832], ["C", 0.6667, 0.3333, 0.1832], ["C", 0.8333, 0.6667, 0.1832], ["C", 0.8333, 0.1667, 0.1832], ["Si", 1.0, 0.5, 0.2256], ["Si", 0.1667, 0.8333, 0.2256], ["Si", 0.0, 0.0, 0.2256], ["Si", 0.1667, 0.3333, 0.2256], ["Si", 0.3333, 0.6667, 0.2256], ["Si", 0.3333, 0.1667, 0.2256], ["Si", 0.5, 0.5, 0.2256], ["Si", 0.6667, 0.8333, 0.2256], ["Si", 0.5, 1.0, 0.2256], ["Si", 0.6667, 0.3333, 0.2256], ["Si", 0.8333, 0.6667, 0.2256], ["Si", 0.8333, 0.1667, 0.2256], ["C", 0.1667, 0.6667, 0.2398], ["C", 0.3333, 0.0, 0.2398], ["C", 0.1667, 0.1667, 0.2398], ["C", 0.3333, 0.5, 0.2398], ["C", 0.5, 0.8333, 0.2398], ["C", 0.5, 0.3333, 0.2398], ["C", 0.6667, 0.6667, 0.2398], ["C", 0.8333, 0.0, 0.2398], ["C", 0.6667, 0.1667, 0.2398], ["C", 0.8333, 0.5, 0.2398], ["C", 0.0, 0.8333, 0.2398], ["C", 0.0, 0.3333, 0.2398], ["H", 0.1667, 0.6667, 0.2637], ["H", 0.3333, 0.0, 0.2637], ["H", 0.1667, 0.1667, 0.2637], ["H", 0.3333, 0.5, 0.2637], ["H", 0.5, 0.8333, 0.2637], ["H", 0.5, 0.3333, 0.2637], ["H", 0.6667, 0.6667, 0.2637], ["H", 0.8333, 0.0, 0.2637], ["H", 0.6667, 0.1667, 0.2637], ["H", 0.8333, 0.5, 0.2637], ["H", 0.0, 0.8333, 0.2637], ["H", 0.0, 0.3333, 0.2637], ["Al", 0.3023, 0.1288, 0.8895], ["Al", 0.4658, 0.5714, 0.8306], ["O", 0.007, 0.1774, 0.751], ["O", 0.6733, 0.6472, 0.6958], ["O", 0.7688, 0.5975, 0.8033], ["O", 0.2216, 0.0907, 0.8033], ["O", 0.4552, 0.8559, 0.8655], ["O", 0.1011, 0.4736, 0.7451], ["Mg", 0.8427, 0.5414, 0.9401], ["O", 0.8417, 0.0593, 0.861], ["Al", 0.31, 0.6808, 0.8776], ["Al", 0.022, 0.8651, 0.9361], ["O", 0.4501, 0.1559, 0.9133], ["Mg", 0.1691, 0.6772, 0.9357], ["Mg", 0.5745, 0.4325, 0.7833], ["O", 0.8455, 0.0089, 0.6996], ["Mg", 0.5198, 0.8514, 0.7841], ["O", 0.3407, 0.6805, 0.9624], ["O", 0.8469, 0.6598, 0.6504], ["O", 0.9923, 0.3415, 0.6959], ["O", 0.679, 0.366, 0.9614], ["Al", 0.6741, 0.9904, 0.7135], ["O", 0.0107, 0.7056, 0.9169], ["O", 0.6894, 0.9748, 0.7539], ["O", 0.6203, 0.6048, 0.7569], ["O", 0.1632, 0.7841, 0.7584], ["O", 0.7875, 0.1583, 0.8017], ["Mg", 0.4326, 0.5689, 0.7418], ["O", 0.2949, 0.3493, 0.7479], ["O", 0.6641, 0.8281, 0.9618], ["O", 0.3186, 0.9335, 0.6995], ["Al", 0.3785, 0.8383, 0.6774], ["O", 0.3264, 0.1809, 0.6512], ["O", 0.3478, 0.1672, 0.9638], ["Mg", 0.7829, 0.6427, 0.7294], ["O", 0.1727, 0.703, 0.8574], ["O", 0.1615, 0.0023, 0.9116], ["Al", 0.0326, 0.5353, 0.8414], ["O", 0.0791, 0.5774, 0.8025], ["O", 0.6677, 0.1475, 0.6995], ["O", 0.5777, 0.7296, 0.906], ["O", 0.4445, 0.3002, 0.7002], ["Mg", 0.2137, 0.3728, 0.8843], ["O", 0.0304, 0.2067, 0.9086], ["O", 0.8972, 0.9339, 0.7881], ["O", 0.8489, 0.1856, 0.6504], ["O", 0.6674, 0.8164, 0.6496], ["Mg", 0.328, 0.5061, 0.9413], ["O", 0.1697, 0.3331, 0.9636], ["Mg", 0.8484, 0.1901, 0.8954], ["Al", 0.1648, 0.8685, 0.7226], ["O", 0.603, 0.3242, 0.8223], ["O", 0.4746, 0.9837, 0.6506], ["O", 0.4868, 0.0021, 0.9641], ["Al", 0.3106, 0.3199, 0.6756], ["O", 0.4381, 0.9713, 0.7988], ["Mg", 0.5055, 0.3487, 0.9398], ["Mg", 0.4626, 0.1305, 0.6799], ["O", 0.0042, 0.5252, 0.9616], ["Mg", 0.5163, 0.8609, 0.9396], ["Al", 0.1609, 0.5, 0.6743], ["Al", 0.8579, 0.0772, 0.7754], ["O", 0.3799, 0.0612, 0.8614], ["O", 0.5144, 0.8295, 0.6993], ["Al", 0.4727, 0.0123, 0.8911], ["O", 0.8862, 0.5589, 0.8532], ["O", 0.4843, 0.232, 0.7642], ["O", 0.1632, 0.3415, 0.65], ["Al", 0.9058, 0.1951, 0.8332], ["Mg", 0.6488, 0.4732, 0.6763], ["O", 0.848, 0.7115, 0.9628], ["Mg", 0.8306, 0.8294, 0.6762], ["Mg", 0.0109, 0.7513, 0.8746], ["O", 0.3332, 0.5526, 0.8558], ["O", 0.4783, 0.4794, 0.6516], ["O", 0.1367, 0.2022, 0.6977], ["Mg", 0.3347, 0.8913, 0.837], ["O", 0.8807, 0.5439, 0.7466], ["O", 0.1415, 0.7997, 0.6501], ["Al", 0.9737, 0.4936, 0.7212], ["Al", 0.7969, 0.2904, 0.6768], ["O", 0.2974, 0.4825, 0.6974], ["O", 0.174, 0.8652, 0.9626], ["Mg", 0.0224, 0.0272, 0.7259], ["Al", 0.7168, 0.501, 0.8376], ["Al", 0.3679, 0.2348, 0.7363], ["O", 0.6468, 0.049, 0.9019], ["O", 0.219, 0.0497, 0.7383], ["Al", 0.9942, 0.6422, 0.6688], ["O", 0.8764, 0.8684, 0.9139], ["O", 0.5704, 0.7431, 0.8141], ["Al", 0.0199, 0.1771, 0.9473], ["O", 0.229, 0.5622, 0.9079], ["O", 0.8624, 0.1712, 0.9614], ["Mg", 0.3041, 0.0103, 0.7756], ["O", 0.0164, 0.5013, 0.6477], ["O", 0.4035, 0.4131, 0.8085], ["O", 0.3233, 0.6684, 0.6527], ["O", 0.3675, 0.6786, 0.7655], ["Al", 0.3447, 0.0155, 0.9433], ["O", 0.9766, 0.3568, 0.8539], ["O", 0.349, 0.8758, 0.917], ["O", 0.4927, 0.5053, 0.9637], ["Mg", 0.6535, 0.8967, 0.8757], ["Al", 0.9756, 0.1511, 0.6742], ["Mg", 0.2156, 0.2773, 0.7891], ["Al", 0.1892, 0.6304, 0.7689], ["Mg", 0.9464, 0.6318, 0.7845], ["O", 0.684, 0.5597, 0.9175], ["Al", 0.722, 0.7382, 0.9342], ["O", 0.9846, 0.013, 0.6505], ["O", 0.1178, 0.6321, 0.6965], ["Mg", 0.5177, 0.6662, 0.6768], ["Mg", 0.7223, 0.7435, 0.7908], ["Mg", 0.3811, 0.23, 0.8329], ["Mg", 0.9996, 0.0264, 0.8842], ["Al", 0.1304, 0.3315, 0.7275], ["O", 0.012, 0.9072, 0.8492], ["O", 0.9841, 0.8223, 0.7104], ["O", 0.2404, 0.2143, 0.8652], ["O", 0.3905, 0.4107, 0.9088], ["Al", 0.0403, 0.0123, 0.8174], ["O", 0.6613, 0.313, 0.6513], ["O", 0.5942, 0.5488, 0.8556], ["O", 0.0408, 0.1824, 0.8138], ["Al", 0.5496, 0.5549, 0.8941], ["O", 0.0181, 0.0173, 0.9628], ["O", 0.8412, 0.4731, 0.6908], ["Mg", 0.6075, 0.1744, 0.7965]]}, "structure_after_r2scan": {"lattice_angstrom": [[9.228, 5.328, 0.0], [-9.228, 5.328, 0.0], [0.0, 0.0, 44.635]], "sites_fractional": [["Si", 0.0014, 0.4975, 0.6126], ["Si", 0.1599, 0.8269, 0.6149], ["Si", 0.9955, 0.999, 0.6144], ["Si", 0.1635, 0.3315, 0.6131], ["Si", 0.3304, 0.666, 0.6143], ["Si", 0.3277, 0.164, 0.6149], ["Si", 0.4947, 0.4927, 0.6143], ["Si", 0.6648, 0.8272, 0.6144], ["Si", 0.4943, 0.9938, 0.6141], ["Si", 0.663, 0.3247, 0.6141], ["Si", 0.833, 0.6621, 0.6135], ["Si", 0.8318, 0.1638, 0.6135], ["C", 0.1661, 0.6649, 0.5993], ["C", 0.3282, 0.9967, 0.601], ["C", 0.1633, 0.1649, 0.6001], ["C", 0.3313, 0.4991, 0.6006], ["C", 0.4978, 0.8294, 0.6005], ["C", 0.4979, 0.3286, 0.6004], ["C", 0.6638, 0.6595, 0.6003], ["C", 0.8293, 0.997, 0.5999], ["C", 0.6634, 0.1606, 0.6004], ["C", 0.8312, 0.4941, 0.6003], ["C", 0.9967, 0.8322, 0.6003], ["C", 0.9978, 0.3301, 0.5992], ["Si", 0.1671, 0.6667, 0.5574], ["Si", 0.3319, 0.9993, 0.5582], ["Si", 0.1659, 0.1661, 0.5577], ["Si", 0.3331, 0.5003, 0.5577], ["Si", 0.4994, 0.8325, 0.5579], ["Si", 0.4999, 0.3326, 0.5578], ["Si", 0.6661, 0.6651, 0.5578], ["Si", 0.8325, 0.9994, 0.5577], ["Si", 0.666, 0.1653, 0.5577], ["Si", 0.8327, 0.4988, 0.5576], ["Si", 0.9995, 0.8336, 0.5578], ["Si", 0.9997, 0.3326, 0.5572], ["C", 0.1667, 0.5, 0.5436], ["C", 0.3333, 0.8333, 0.5436], ["C", 0.1667, 1.0, 0.5436], ["C", 0.3333, 0.3333, 0.5436], ["C", 0.5, 0.6667, 0.5436], ["C", 0.5, 0.1667, 0.5436], ["C", 0.6667, 0.5, 0.5436], ["C", 0.8333, 0.8333, 0.5436], ["C", 0.6667, 1.0, 0.5436], ["C", 0.8333, 0.3333, 0.5436], ["C", 0.0, 0.6667, 0.5436], ["C", 0.0, 0.1667, 0.5436], ["Si", 0.1667, 0.5, 0.5011], ["Si", 0.3333, 0.8333, 0.5011], ["Si", 0.1667, 1.0, 0.5011], ["Si", 0.3333, 0.3333, 0.5011], ["Si", 0.5, 0.6667, 0.5011], ["Si", 0.5, 0.1667, 0.5011], ["Si", 0.6667, 0.5, 0.5011], ["Si", 0.8333, 0.8333, 0.5011], ["Si", 0.6667, 1.0, 0.5011], ["Si", 0.8333, 0.3333, 0.5011], ["Si", 0.0, 0.6667, 0.5011], ["Si", 0.0, 0.1667, 0.5011], ["C", 0.1667, 0.6667, 0.487], ["C", 0.3333, 0.0, 0.487], ["C", 0.1667, 0.1667, 0.487], ["C", 0.3333, 0.5, 0.487], ["C", 0.5, 0.8333, 0.487], ["C", 0.5, 0.3333, 0.487], ["C", 0.6667, 0.6667, 0.487], ["C", 0.8333, 0.0, 0.487], ["C", 0.6667, 0.1667, 0.487], ["C", 0.8333, 0.5, 0.487], ["C", 0.0, 0.8333, 0.487], ["C", 0.0, 0.3333, 0.487], ["Si", 0.1667, 0.6667, 0.4447], ["Si", 0.3333, 0.0, 0.4447], ["Si", 0.1667, 0.1667, 0.4447], ["Si", 0.3333, 0.5, 0.4447], ["Si", 0.5, 0.8333, 0.4447], ["Si", 0.5, 0.3333, 0.4447], ["Si", 0.6667, 0.6667, 0.4447], ["Si", 0.8333, 0.0, 0.4447], ["Si", 0.6667, 0.1667, 0.4447], ["Si", 0.8333, 0.5, 0.4447], ["Si", 0.0, 0.8333, 0.4447], ["Si", 0.0, 0.3333, 0.4447], ["C", 1.0, 0.5, 0.4308], ["C", 0.1667, 0.8333, 0.4308], ["C", 0.0, 0.0, 0.4308], ["C", 0.1667, 0.3333, 0.4308], ["C", 0.3333, 0.6667, 0.4308], ["C", 0.3333, 0.1667, 0.4308], ["C", 0.5, 0.5, 0.4308], ["C", 0.6667, 0.8333, 0.4308], ["C", 0.5, 1.0, 0.4308], ["C", 0.6667, 0.3333, 0.4308], ["C", 0.8333, 0.6667, 0.4308], ["C", 0.8333, 0.1667, 0.4308], ["Si", 1.0, 0.5, 0.3883], ["Si", 0.1667, 0.8333, 0.3883], ["Si", 0.0, 0.0, 0.3883], ["Si", 0.1667, 0.3333, 0.3883], ["Si", 0.3333, 0.6667, 0.3883], ["Si", 0.3333, 0.1667, 0.3883], ["Si", 0.5, 0.5, 0.3883], ["Si", 0.6667, 0.8333, 0.3883], ["Si", 0.5, 1.0, 0.3883], ["Si", 0.6667, 0.3333, 0.3883], ["Si", 0.8333, 0.6667, 0.3883], ["Si", 0.8333, 0.1667, 0.3883], ["C", 0.1667, 0.6667, 0.3742], ["C", 0.3333, 0.0, 0.3742], ["C", 0.1667, 0.1667, 0.3742], ["C", 0.3333, 0.5, 0.3742], ["C", 0.5, 0.8333, 0.3742], ["C", 0.5, 0.3333, 0.3742], ["C", 0.6667, 0.6667, 0.3742], ["C", 0.8333, 0.0, 0.3742], ["C", 0.6667, 0.1667, 0.3742], ["C", 0.8333, 0.5, 0.3742], ["C", 0.0, 0.8333, 0.3742], ["C", 0.0, 0.3333, 0.3742], ["H", 0.1667, 0.6667, 0.3502], ["H", 0.3333, 0.0, 0.3502], ["H", 0.1667, 0.1667, 0.3502], ["H", 0.3333, 0.5, 0.3502], ["H", 0.5, 0.8333, 0.3502], ["H", 0.5, 0.3333, 0.3502], ["H", 0.6667, 0.6667, 0.3502], ["H", 0.8333, 0.0, 0.3502], ["H", 0.6667, 0.1667, 0.3502], ["H", 0.8333, 0.5, 0.3502], ["H", 0.0, 0.8333, 0.3502], ["H", 0.0, 0.3333, 0.3502], ["Si", 0.0019, 0.5053, 0.9984], ["Si", 0.1685, 0.8387, 0.001], ["Si", 0.0045, 0.0021, 0.0013], ["Si", 0.1711, 0.3379, 0.0015], ["Si", 0.3357, 0.6707, 0.9996], ["Si", 0.3369, 0.169, 0.0009], ["Si", 0.5008, 0.502, 0.0], ["Si", 0.6677, 0.8329, 0.9989], ["Si", 0.4993, 0.0032, 0.0005], ["Si", 0.6708, 0.3398, 0.9983], ["Si", 0.8354, 0.6743, 0.0005], ["Si", 0.8388, 0.1682, 0.9973], ["C", 0.1689, 0.6707, 0.0134], ["C", 0.3342, 0.0024, 0.0153], ["C", 0.1696, 0.1698, 0.0147], ["C", 0.3356, 0.5044, 0.0144], ["C", 0.5033, 0.8368, 0.0135], ["C", 0.5029, 0.3362, 0.014], ["C", 0.6675, 0.6687, 0.014], ["C", 0.8349, 0.001, 0.013], ["C", 0.6716, 0.1705, 0.0118], ["C", 0.8361, 0.5057, 0.0134], ["C", 0.0021, 0.8362, 0.0148], ["C", 0.0013, 0.3365, 0.0129], ["Si", 0.167, 0.6672, 0.056], ["Si", 0.3333, 0.0002, 0.0569], ["Si", 0.1672, 0.1671, 0.0567], ["Si", 0.3336, 0.5008, 0.0565], ["Si", 0.5007, 0.8337, 0.056], ["Si", 0.5007, 0.3338, 0.0561], ["Si", 0.6666, 0.6668, 0.0563], ["Si", 0.833, 0.0001, 0.0558], ["Si", 0.6682, 0.1676, 0.0554], ["Si", 0.8336, 0.5009, 0.0559], ["Si", 0.0002, 0.8336, 0.0568], ["Si", 0.9995, 0.3338, 0.0557], ["C", 0.1667, 0.5, 0.0704], ["C", 0.3333, 0.8333, 0.0704], ["C", 0.1667, 1.0, 0.0704], ["C", 0.3333, 0.3333, 0.0704], ["C", 0.5, 0.6667, 0.0704], ["C", 0.5, 0.1667, 0.0704], ["C", 0.6667, 0.5, 0.0704], ["C", 0.8333, 0.8333, 0.0704], ["C", 0.6667, 1.0, 0.0704], ["C", 0.8333, 0.3333, 0.0704], ["C", 0.0, 0.6667, 0.0704], ["C", 0.0, 0.1667, 0.0704], ["Si", 0.1667, 0.5, 0.1128], ["Si", 0.3333, 0.8333, 0.1128], ["Si", 0.1667, 1.0, 0.1128], ["Si", 0.3333, 0.3333, 0.1128], ["Si", 0.5, 0.6667, 0.1128], ["Si", 0.5, 0.1667, 0.1128], ["Si", 0.6667, 0.5, 0.1128], ["Si", 0.8333, 0.8333, 0.1128], ["Si", 0.6667, 1.0, 0.1128], ["Si", 0.8333, 0.3333, 0.1128], ["Si", 0.0, 0.6667, 0.1128], ["Si", 0.0, 0.1667, 0.1128], ["C", 0.1667, 0.6667, 0.127], ["C", 0.3333, 0.0, 0.127], ["C", 0.1667, 0.1667, 0.127], ["C", 0.3333, 0.5, 0.127], ["C", 0.5, 0.8333, 0.127], ["C", 0.5, 0.3333, 0.127], ["C", 0.6667, 0.6667, 0.127], ["C", 0.8333, 0.0, 0.127], ["C", 0.6667, 0.1667, 0.127], ["C", 0.8333, 0.5, 0.127], ["C", 0.0, 0.8333, 0.127], ["C", 0.0, 0.3333, 0.127], ["Si", 0.1667, 0.6667, 0.1692], ["Si", 0.3333, 0.0, 0.1692], ["Si", 0.1667, 0.1667, 0.1692], ["Si", 0.3333, 0.5, 0.1692], ["Si", 0.5, 0.8333, 0.1692], ["Si", 0.5, 0.3333, 0.1692], ["Si", 0.6667, 0.6667, 0.1692], ["Si", 0.8333, 0.0, 0.1692], ["Si", 0.6667, 0.1667, 0.1692], ["Si", 0.8333, 0.5, 0.1692], ["Si", 0.0, 0.8333, 0.1692], ["Si", 0.0, 0.3333, 0.1692], ["C", 1.0, 0.5, 0.1832], ["C", 0.1667, 0.8333, 0.1832], ["C", 0.0, 0.0, 0.1832], ["C", 0.1667, 0.3333, 0.1832], ["C", 0.3333, 0.6667, 0.1832], ["C", 0.3333, 0.1667, 0.1832], ["C", 0.5, 0.5, 0.1832], ["C", 0.6667, 0.8333, 0.1832], ["C", 0.5, 1.0, 0.1832], ["C", 0.6667, 0.3333, 0.1832], ["C", 0.8333, 0.6667, 0.1832], ["C", 0.8333, 0.1667, 0.1832], ["Si", 1.0, 0.5, 0.2256], ["Si", 0.1667, 0.8333, 0.2256], ["Si", 0.0, 0.0, 0.2256], ["Si", 0.1667, 0.3333, 0.2256], ["Si", 0.3333, 0.6667, 0.2256], ["Si", 0.3333, 0.1667, 0.2256], ["Si", 0.5, 0.5, 0.2256], ["Si", 0.6667, 0.8333, 0.2256], ["Si", 0.5, 1.0, 0.2256], ["Si", 0.6667, 0.3333, 0.2256], ["Si", 0.8333, 0.6667, 0.2256], ["Si", 0.8333, 0.1667, 0.2256], ["C", 0.1667, 0.6667, 0.2398], ["C", 0.3333, 0.0, 0.2398], ["C", 0.1667, 0.1667, 0.2398], ["C", 0.3333, 0.5, 0.2398], ["C", 0.5, 0.8333, 0.2398], ["C", 0.5, 0.3333, 0.2398], ["C", 0.6667, 0.6667, 0.2398], ["C", 0.8333, 0.0, 0.2398], ["C", 0.6667, 0.1667, 0.2398], ["C", 0.8333, 0.5, 0.2398], ["C", 0.0, 0.8333, 0.2398], ["C", 0.0, 0.3333, 0.2398], ["H", 0.1667, 0.6667, 0.2637], ["H", 0.3333, 0.0, 0.2637], ["H", 0.1667, 0.1667, 0.2637], ["H", 0.3333, 0.5, 0.2637], ["H", 0.5, 0.8333, 0.2637], ["H", 0.5, 0.3333, 0.2637], ["H", 0.6667, 0.6667, 0.2637], ["H", 0.8333, 0.0, 0.2637], ["H", 0.6667, 0.1667, 0.2637], ["H", 0.8333, 0.5, 0.2637], ["H", 0.0, 0.8333, 0.2637], ["H", 0.0, 0.3333, 0.2637], ["Al", 0.2996, 0.1222, 0.8909], ["Al", 0.4586, 0.5443, 0.8306], ["O", 0.0046, 0.1614, 0.7533], ["O", 0.6698, 0.6378, 0.6968], ["O", 0.7566, 0.5676, 0.804], ["O", 0.2076, 0.0573, 0.8035], ["O", 0.447, 0.8393, 0.8663], ["O", 0.0966, 0.4569, 0.7459], ["Mg", 0.8396, 0.5307, 0.9403], ["O", 0.8322, 0.0468, 0.8661], ["Al", 0.3046, 0.6613, 0.8772], ["Al", 0.0155, 0.8538, 0.9367], ["O", 0.4488, 0.1438, 0.9137], ["Mg", 0.1652, 0.6671, 0.9356], ["Mg", 0.5577, 0.3992, 0.7842], ["O", 0.8466, 0.9981, 0.7006], ["Mg", 0.5155, 0.83, 0.7846], ["O", 0.3366, 0.6704, 0.9627], ["O", 0.842, 0.6544, 0.6507], ["O", 0.9887, 0.3337, 0.6968], ["O", 0.6774, 0.3581, 0.9621], ["Al", 0.6773, 0.9844, 0.7149], ["O", 0.0046, 0.6955, 0.917], ["O", 0.6896, 0.9637, 0.7554], ["O", 0.6064, 0.5669, 0.757], ["O", 0.1676, 0.7714, 0.757], ["O", 0.7781, 0.1329, 0.8053], ["Mg", 0.425, 0.5452, 0.7412], ["O", 0.2853, 0.3276, 0.7485], ["O", 0.6591, 0.8196, 0.9617], ["O", 0.3277, 0.9293, 0.6996], ["Al", 0.3935, 0.8407, 0.6773], ["O", 0.3249, 0.1773, 0.6514], ["O", 0.3449, 0.161, 0.9644], ["Mg", 0.7617, 0.5949, 0.7289], ["O", 0.1665, 0.6837, 0.8577], ["O", 0.1646, 0.9978, 0.9149], ["Al", 0.0355, 0.5167, 0.8402], ["O", 0.0826, 0.5717, 0.8022], ["O", 0.6723, 0.1415, 0.7007], ["O", 0.5689, 0.7045, 0.906], ["O", 0.4365, 0.2877, 0.7009], ["Mg", 0.1951, 0.3528, 0.8828], ["O", 0.0301, 0.1911, 0.9101], ["O", 0.8881, 0.8995, 0.7865], ["O", 0.8477, 0.1808, 0.651], ["O", 0.6646, 0.8105, 0.6501], ["Mg", 0.329, 0.498, 0.9403], ["O", 0.1744, 0.3304, 0.9643], ["Mg", 0.8238, 0.1313, 0.9108], ["Al", 0.1673, 0.8493, 0.7207], ["O", 0.5891, 0.2937, 0.8227], ["O", 0.481, 0.9845, 0.6507], ["O", 0.4768, 0.9933, 0.9644], ["Al", 0.308, 0.3141, 0.6761], ["O", 0.4297, 0.947, 0.7995], ["Mg", 0.5035, 0.3371, 0.9404], ["Mg", 0.4611, 0.1277, 0.6792], ["O", 0.0015, 0.5192, 0.9621], ["Mg", 0.5054, 0.8508, 0.9405], ["Al", 0.1597, 0.4973, 0.675], ["Al", 0.857, 0.0574, 0.7786], ["O", 0.3694, 0.0432, 0.8627], ["O", 0.5206, 0.825, 0.7001], ["Al", 0.4597, 0.9909, 0.8922], ["O", 0.8791, 0.5239, 0.8527], ["O", 0.4682, 0.2028, 0.7642], ["O", 0.1625, 0.3378, 0.6507], ["Al", 0.901, 0.1739, 0.8366], ["Mg", 0.6546, 0.4761, 0.6733], ["O", 0.8442, 0.7024, 0.9631], ["Mg", 0.8259, 0.8188, 0.6759], ["Mg", 0.9978, 0.7198, 0.874], ["O", 0.3347, 0.5362, 0.8568], ["O", 0.4793, 0.476, 0.6517], ["O", 0.1314, 0.1938, 0.6983], ["Mg", 0.3262, 0.874, 0.8376], ["O", 0.8785, 0.525, 0.7482], ["O", 0.1416, 0.7996, 0.6506], ["Al", 0.9718, 0.4809, 0.7217], ["Al", 0.7959, 0.2864, 0.6776], ["O", 0.2989, 0.4756, 0.6977], ["O", 0.1665, 0.8553, 0.9636], ["Mg", 0.0182, 0.016, 0.7261], ["Al", 0.7077, 0.4694, 0.8377], ["Al", 0.3562, 0.2129, 0.736], ["O", 0.6222, 0.0066, 0.9071], ["O", 0.2053, 0.0265, 0.7371], ["Al", 0.9966, 0.6573, 0.6728], ["O", 0.8703, 0.8605, 0.9152], ["O", 0.5641, 0.716, 0.814], ["Al", 0.0343, 0.1714, 0.9484], ["O", 0.2251, 0.549, 0.9083], ["O", 0.8665, 0.163, 0.9602], ["Mg", 0.2974, 0.986, 0.7746], ["O", 0.015, 0.5015, 0.6495], ["O", 0.3863, 0.3817, 0.8094], ["O", 0.3262, 0.6676, 0.6533], ["O", 0.366, 0.6585, 0.7655], ["Al", 0.3318, 0.0049, 0.9432], ["O", 0.0113, 0.3489, 0.851], ["O", 0.3337, 0.8608, 0.9181], ["O", 0.4935, 0.5003, 0.9637], ["Mg", 0.6428, 0.8743, 0.8767], ["Al", 0.9719, 0.1429, 0.6745], ["Mg", 0.1961, 0.2462, 0.7891], ["Al", 0.1895, 0.618, 0.7682], ["Mg", 0.9378, 0.6113, 0.7858], ["O", 0.6798, 0.5437, 0.9176], ["Al", 0.7134, 0.7227, 0.9344], ["O", 0.9828, 0.0076, 0.6509], ["O", 0.118, 0.624, 0.6983], ["Mg", 0.5153, 0.6581, 0.6773], ["Mg", 0.7102, 0.7111, 0.7895], ["Mg", 0.3636, 0.1995, 0.8329], ["Mg", 0.9984, 0.0123, 0.884], ["Al", 0.1229, 0.3155, 0.7287], ["O", 0.9956, 0.8768, 0.8498], ["O", 0.9899, 0.7874, 0.7038], ["O", 0.2209, 0.1871, 0.8655], ["O", 0.3825, 0.3856, 0.9086], ["Al", 0.0256, 0.9744, 0.8167], ["O", 0.6606, 0.3089, 0.6516], ["O", 0.5858, 0.5183, 0.8557], ["O", 0.0153, 0.1377, 0.8138], ["Al", 0.5424, 0.5313, 0.8937], ["O", 0.0183, 0.0089, 0.964], ["O", 0.8353, 0.4666, 0.6926], ["Mg", 0.5996, 0.1464, 0.7977]]}, "definitions": "The barrier for holes is the channel's valence edge less the insulator's, and that for electrons is the insulator's conduction edge less the channel's. By our own rule, the glass's valence edge passes over one filled level for every 20 anions, which in oxides usually puts it 0.2 to 0.7 eV under the highest, and with nitrogen can put it further. Its conduction edge passes over up to as many empty levels that are spread over fewer than ten atoms.", "run_times": ["r²SCAN and HSE06 on the channel's crystal (8 atoms): 8 s on 16 vCPUs (Intel Xeon).", "melt, quench and vibrations of the glass with PET-MAD, 6 runs (126 atoms): 1,269 to 2,663 s each on 4 vCPUs (AMD EPYC, Intel Xeon).", "r²SCAN relaxation of the glass in the DFT code, 6 runs (126 atoms): 90 to 244 s each on 16 vCPUs (AMD EPYC, Intel Xeon).", "levels of the glass in the DFT code, once with HSE06 and twice with dielectric-dependent PBE0, 6 runs (126 atoms): 185 to 324 s each on 16 vCPUs (AMD EPYC).", "melt and quench of the insulator on the channel with PET-MAD, 10 runs (297 atoms): 968 to 2,097 s each on 16 vCPUs (AMD EPYC, Intel Xeon).", "r²SCAN relaxation of the stack in the DFT code, 10 runs (393 atoms): 152 to 564 s each on 16 vCPUs (AMD EPYC, Intel Xeon)."]}